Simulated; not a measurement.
{"formula": "Y6IrCu2", "space_group": "Immm", "property": "Bader charges", "method": {"name": "r²SCAN, with Bader's analysis of the density", "program": "our DFT code", "known_error": "In our tests on over 100 crystals, our DFT code's and VASP's mean charges of an element differed by 0.01 e in the median, and by about 0.3 e at most, in perchlorates, where our DFT code's match a calculation with all the electrons."}, "notes": ["Sites are numbered by element in the order of the structure's list, and are given only where an element's atoms differ by 0.05 e or more.", "A Bader charge is not an oxidation state: in a salt it's usually smaller, and in an alloy it also counts how the atoms share the space.", "Our own script averages the atoms' charges, and gives any maximum of the density on a bond between two like atoms of a non-metal or metalloid to those atoms.", "Electrons between the atoms, as in an electride, count as an atom's unless the density has a maximum there.", "The values leave out spin–orbit coupling."], "structure": {"cell": {"a": 9.483, "b": 9.657, "c": 9.626}, "sites": [["Y", "8l", 0, 0.1742, 0.2553], ["Y", "8m", 0.3295, 0, 0.2978], ["Y", "8n", 0.2613, 0.1821, 0], ["Ir", "2a", 0, 0, 0], ["Ir", "2b", 0, 0.5, 0.5], ["Cu", "4f", 0.3806, 0.5, 0], ["Cu", "4g", 0, 0.3505, 0]], "relaxed_in": "r²SCAN", "starting_structure": "a calculated one from the Alexandria database"}, "values": {"mean_charges_e": {"Y": 1.17, "Ir": -3.26, "Cu": -1.71}, "charges_of_unlike_sites_e": {"Y1": 1.22, "Y2": 1.23, "Y3": 1.07, "Ir1": -3.19, "Ir2": -3.32}, "mean_basin_volumes_Å3": {"Y": 20.4, "Ir": 41.7, "Cu": 26.5}, "electrons_outside_the_atoms_per_formula_unit": 0.35}, "ground_state": {"method": "r²SCAN", "program": "our DFT code", "energy_above_hull_meV_per_atom": 53, "magnetic_order": "none"}, "notes_on_the_results": {"notes": ["The density has maxima away from the nuclei, whose 0.35 electrons per formula unit belong to no atom."]}, "run_times": {"this_property": ["Our DFT code, r²SCAN single point with Bader charges (18 atoms, 6×6×6 k-mesh): 20 s on 16 vCPUs (AMD EPYC)."]}}